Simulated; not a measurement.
{"formula": "Be2PH", "space_group": "Pm", "property": "band gap", "method": {"name": "HSE06, without phonons or spin–orbit coupling, but for the values that name the coupling", "program": "dft", "known_error": "In our tests on 150 semiconductors to which it gave 1 to 4 eV, HSE06 missed the measured gap by 0.3 eV on average, and was up to about 1 eV too narrow in ionic ones."}, "notes": ["HSE06's band edges were sought on its k-mesh, at points where the ground state's bands lie at or near their edges, and where its own levels pointed to a narrower gap. So a place that symmetry doesn't fix is usually taken from those bands, and is only rough.", "Coordinates of k are in the reciprocal axes of the conventional cell."], "values": {"band_gap_eV": 3.06, "gap_type": "indirect, but nearly direct", "valence_top_at": "near k = (0, 0.04, 0)", "conduction_bottom_at": "Γ", "least_direct_gap_eV": 3.09, "least_direct_gap_at": "Γ", "band_gap_with_spin_orbit_eV": 3.05}, "structure": {"cell": {"a": 4.626, "b": 3.516, "c": 5.8, "beta": 110.17}, "sites": [["Be", "1a", 0, 0, 0], ["Be", "1a", 0.4352, 0, 0.7766], ["Be", "1b", 0.0713, 0.5, 0.3125], ["Be", "1b", 0.6108, 0.5, 0.3109], ["P", "1a", 0.3729, 0, 0.386], ["P", "1b", 0.6948, 0.5, 0.9682], ["H", "1a", 0.1427, 0, 0.8172], ["H", "1b", 0.9172, 0.5, 0.4914]], "relaxed_in": "r²SCAN", "starting_structure": "a calculated one from the Open Quantum Materials Database"}, "ground_state": {"method": "r²SCAN", "program": "dft", "energy_above_hull_meV_per_atom": 11, "band_gap_eV": 2.65, "magnetic_order": "none"}, "notes_on_the_results": {"notes": ["At their nearest, the two edges' k-points lie 0.07 Å⁻¹ apart.", "The gap with spin–orbit coupling is HSE06's, less the 0.01 eV that the coupling takes from the gap in r²SCAN on this structure."]}, "run_times": {"this_property": ["HSE06 single point with band energies (8 atoms, 112 k-points, bands at 7 k-points): 10 s on 16 vCPUs (Intel Xeon).", "r²SCAN+SOC single point with band energies (8 atoms, 100 k-points, with a search for the band edges over many further k-points): 5 s on 16 vCPUs (AMD EPYC).", "Together these used 4.0 vCPU-minutes.", "Of these, the runs added for a study of the band edges with spin–orbit coupling (methods run: r²SCAN+SOC) used 80 vCPU-seconds.", "A calculation may also rest on runs that weren't added for it."]}}